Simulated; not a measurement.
{"formula": "Sr2BiSbS5", "space_group": "Cmc2_1", "property": "spin–orbit splittings at the band edges", "method": {"name": "r²SCAN with spin–orbit coupling", "program": "dft", "known_error": "In our tests on 11 semiconductors with no atom heavier than tellurium, r²SCAN's split-off energies were typically 5% under the measured ones (in Carrier and Wei, arXiv:cond-mat/0403409), while its gaps are usually too narrow, and its spin splittings have had only one test against measurement (Sakano et al., arXiv:1205.3005)."}, "notes": ["The bands, and so the gap, were made self-consistent with spin–orbit coupling, with no atom moved.", "The remaining notes are on the crystal's structure and ground state.", "Without spin–orbit coupling, the gap in r²SCAN+rVV10 of a compound of Pb, Bi or Po can be far wider than the real one, as it is in PbTe and Bi₂Te₃.", "With spin–orbit coupling a gap in r²SCAN+rVV10 is usually too narrow, so it needn't be nearer the real one than the gap without."], "structure": {"cell": {"a": 4.147, "b": 17.727, "c": 12.63}, "sites": [["Sr", "4a", 0, 0.1025, 0], ["Sr", "4a", 0, 0.1311, 0.3708], ["Bi", "4a", 0, 0.2191, 0.6499], ["Sb", "4a", 0, 0.4588, 0.223], ["S", "4a", 0, 0.0639, 0.5995], ["S", "4a", 0, 0.2718, 1.0013], ["S", "4a", 0, 0.3262, 0.3035], ["S", "4a", 0, 0.3697, 0.6827], ["S", "4a", 0, 0.4937, 0.9157]], "relaxed_in": "r²SCAN+rVV10", "starting_structure": "a calculated one from the Alexandria database"}, "values": {"r²SCAN_gap_without_the_coupling_eV": 0.46, "r²SCAN_gap_with_the_coupling_eV": 0.0}, "ground_state": {"method": "r²SCAN+rVV10", "program": "dft", "energy_above_hull_meV_per_atom": 102, "magnetic_order": "none"}, "notes_on_the_results": {"notes": ["With the coupling any gap is under 0.05 eV in this functional, so there are no band edges to tell of.", "HSE06 with the coupling keeps a gap, of 0.25 eV.", "The remaining notes are on the crystal's structure and ground state.", "Spin–orbit coupling takes the ground state's density of states at the Fermi level from 0.00 to 0.02 per eV per atom."]}, "run_times": {"this_property": ["r²SCAN single point (18 atoms, 24 k-points): 13 s on 4 vCPUs (AMD EPYC).", "r²SCAN single point (18 atoms, 120 k-points): 13 s on 16 vCPUs (AMD EPYC).", "r²SCAN single point with band energies, 3 runs (18 atoms, 81 k-points): from 11 s (bands at 10 k-points) to 28 s (bands at 87 k-points) on 16 vCPUs (AMD EPYC), summing to 58 s.", "r²SCAN+SOC single point with band energies (18 atoms, 40 k-points, with a search for the band edges over many further k-points): 2.1 min on 16 vCPUs (AMD EPYC).", "Together these used 54 vCPU-minutes."]}}